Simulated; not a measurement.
{"formula": "Lu3TaO7", "space_group": "C222_1", "property": "dielectric response", "method": {"name": "r²SCAN perturbation theory, at 0 K", "program": "dft", "known_error": "In our tests against measurements, in r²SCAN, electronic permittivities under 5, in transition metals' compounds, were typically 10% off (4 crystals), and static ones from 20 to 40 were 16% off (20, mostly measured at room temperature)."}, "notes": ["The indices and the reflectance, at normal incidence, hold well below the gap and above the vibrations, and the polarisability is by Clausius and Mossotti's relation. A single permittivity is a mean over directions, and the single index and the reflectance follow from the mean electronic permittivity. The principal indices are listed lowest first, and the birefringence is their spread.", "Tensors have x along a and y in the plane of a and b, and a Born tensor is that of the atom at its site's listed position, with a row for each direction of the field. An element's sites are numbered in the structure's order.", "The listed frequencies are harmonic, at Γ and transverse, with each degenerate set given once. Stability away from Γ wasn't calculated.", "The static permittivity is for a cell that keeps its shape, so it leaves out any part from a piezoelectric strain.", "The values leave out spin–orbit coupling.", "The remaining notes are on the crystal's structure and ground state.", "In a wide-gap oxide of Ti, V, Nb, Ta, Mo or W, the gap in r²SCAN is typically 0 to 15% below the measured edge of absorption, by our tests.", "With spin–orbit coupling a gap in r²SCAN is usually too narrow, so it needn't be nearer the real one than the gap without."], "caution": "Some of these results are doubtful; see the notes after them.", "structure": {"cell": {"a": 7.437, "b": 10.325, "c": 7.306}, "sites": [["Lu", "4a", 0.0393, 0, 0], ["Lu", "8c", 0.2321, 0.2675, 0.7595], ["Ta", "4a", 0.5028, 0, 0], ["O", "4b", 0, 0.1291, 0.25], ["O", "4b", 0, 0.5727, 0.25], ["O", "4b", 0, 0.8596, 0.25], ["O", "8c", 0.1794, 0.3698, 0.0477], ["O", "8c", 0.2075, 0.3763, 0.475]], "relaxed_in": "r²SCAN", "starting_structure": "a calculated one from the Materials Project"}, "values": {"static_permittivity": 22.1, "electronic_permittivity": 4.28, "ionic_permittivity": 17.8, "refractive_index": 2.07, "principal_refractive_indices": [2.037, 2.082, 2.09], "birefringence": 0.054, "reflectance_below_the_gap": 0.121, "electronic_polarisability_Å3_per_formula_unit": 17.5, "static_permittivity_tensor": [[20.9, 0, 0], [0, 22.3, 0], [0, 0, 23.1]], "electronic_permittivity_tensor": [[4.34, 0, 0], [0, 4.37, 0], [0, 0, 4.15]], "born_charges_e": [{"site": "Lu1", "mean": 3.7, "tensor": [[3.64, 0, 0], [0, 3.51, -0.04], [0, -0.02, 3.94]]}, {"site": "Lu2", "mean": 3.92, "tensor": [[3.8, -0.1, -0.23], [0.11, 4.24, 0.01], [-0.11, -0.07, 3.72]]}, {"site": "Ta", "mean": 6.66, "tensor": [[6.9, 0, 0], [0, 6.65, 0.46], [0, 1.1, 6.44]]}, {"site": "O1", "mean": -2.51, "tensor": [[-2.74, 0, 0.14], [0, -2.38, 0], [0.22, 0, -2.4]]}, {"site": "O2", "mean": -2.76, "tensor": [[-1.67, 0, 0.05], [0, -2.14, 0], [0.05, 0, -4.48]]}, {"site": "O3", "mean": -2.55, "tensor": [[-2.79, 0, 0.22], [0, -2.68, 0], [0.17, 0, -2.19]]}, {"site": "O4", "mean": -2.57, "tensor": [[-2.57, 1.35, -0.28], [1.28, -2.95, 0.3], [-0.36, 0.41, -2.2]]}, {"site": "O5", "mean": -2.61, "tensor": [[-2.9, 0.79, 0.08], [0.75, -2.77, -0.13], [0.28, -0.34, -2.17]]}], "infrared_active_frequencies_cm-1": [66, 79, 87, 89, 99, 114, 116, 120, 124, 134, 151, 152, 160, 172, 172, 195, 200, 217, 231, 247, 251, 287, 287, 294, 298, 307, 309, 339, 358, 368, 381, 395, 399, 401, 413, 435, 480, 481, 489, 493, 524, 536, 591, 633, 691, 697, 710, 738, 912], "permittivity_that_each_adds": [0.18, 0.04, 0.04, 0.37, 0.03, 0.22, 0.56, 0.7, 0.04, 0.29, 0.57, 0.02, 0.25, 0.1, 1.5, 0.51, 0.73, 0.13, 2.45, 1.94, 0.2, 1.57, 0.26, 0.85, 0.18, 1.4, 0.04, 0.94, 0.08, 0.08, 0.04, 0.52, 0.04, 0.02, 0.0, 0.07, 0.03, 0.07, 0.03, 0.13, 0.04, 0.15, 0.09, 0.07, 0.11, 0.12, 0.04, 0.0, 0.0], "other_optical_frequencies_cm-1": [83, 94, 130, 150, 169, 267, 311, 320, 330, 436, 464, 545, 580, 813], "highest_polar_longitudinal_frequency_cm-1": 913}, "ground_state": {"method": "r²SCAN", "program": "dft", "energy_above_hull_meV_per_atom": 14, "magnetic_order": "none"}, "notes_on_the_results": {"notes": ["The k-mesh may be coarse for the vibrations. It wasn't refined further, since a small error in their forces would change the static permittivity by under 4%.", "Of the 17.8 that the ions add to the mean permittivity, 2.45 comes from the vibration at 231 cm⁻¹ (kinetic energy 87% O), 1.94 from that at 247 cm⁻¹ (92% O) and 1.57 from that at 287 cm⁻¹ (88% O). The lowest vibration that adds 0.1 or more is at 66 cm⁻¹ (83% Lu), and adds 0.18. The polar vibrations' mean frequency, weighted by what each adds and taken over inverse squares, is 189 cm⁻¹.", "The lowest optical vibration's kinetic energy is 83% Lu, and the highest one's 100% O.", "The remaining notes are on the crystal's structure and ground state.", "Another structure of this formula, one built by analogy with a form of Er₃TaO₇, in space group P-1, lies 6 meV per atom below the crystal."]}, "run_times": {"this_property": ["r²SCAN DFPT Γ-point phonons, permittivity and Born charges with their ground state (22 atoms, 36 k-points, further k-points of its own for the field's response): 1.8 min on 16 vCPUs (AMD EPYC)."]}}